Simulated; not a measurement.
{"series": "Exchange of hydroxide, oxide or water for HF, to give Ge(IV) with 2 × fluoride, at a net charge of q", "what_changes": "the net charge q, by protons", "about": "These values are gathered from the members' own records, and the series may have further members that aren't given here. A pair of members is compared in the methods that have both. The methods disagree on it if two put it in opposite orders, each by more than any stated margin, and it's otherwise too close to tell if one is within that margin. Signs are counted likewise. A percentage is null where the mean size is within the margin. Agreement between methods doesn't show that they're right.", "quantities": [{"quantity": "log₁₀ K of exchange, with 12 outer waters", "methods_and_checks": ["Single points in def2-TZVPD and SMD water, with any CCSD(T) in a local approximation (DLPNO) and near its basis limit, on B3LYP-D4's structures and vibrations of the lowest forms that a learned potential proposed, at 25 °C. Any CCSD(T) has ωB97M-V's outer waters. All methods share their arrangements, which scatter by about 6 kJ/mol a solute, so small differences between members may be chance. We found too few measured constants of this sort to check it. As a rough guide, this is the check of our binding constants. Against 553 binding constants that were measured, or follow from measured constants, ωB97M-V's values with 12 outer waters were 2.5 powers of ten off on average (50% of their mean size), with a mean error of +1.8."]}, {"quantity": "log₁₀ K of exchange, with no outer waters", "methods_and_checks": ["Single points in def2-TZVPD and SMD water, with any CCSD(T) in a local approximation (DLPNO) and near its basis limit, on B3LYP-D4's structures and vibrations of the lowest forms that a learned potential proposed, at 25 °C. Each species' form was chosen by ωB97M-V, allowing for outer waters, and so needn't be its lowest without them, or in another method. We found too few measured constants of this sort to check it. As a rough guide, this is the check of our binding constants. Against 553 binding constants that were measured, or follow from measured constants, ωB97M-V's values with no outer waters were 9.3 powers of ten off on average (185% of their mean size), with a mean error of +9.3."], "members": [{"member": "q = 0", "note": "[GeF(OH)₃(H₂O)] + HF ⇌ [GeF₂(OH)₂(H₂O)₂].", "ωB97M-V": 0.8, "PBE0-D3(BJ)": -0.2, "r²SCAN-D4": 1.8, "LC-ωPBE-D3(BJ)": -0.1, "CCSD(T)": -2.3}, {"member": "q = −1", "note": "[GeF(OH)₄]⁻ + HF ⇌ [GeF₂(OH)₃]⁻ + H₂O.", "ωB97M-V": 9.7, "PBE0-D3(BJ)": 9.6, "r²SCAN-D4": 10.0, "LC-ωPBE-D3(BJ)": 10.0, "CCSD(T)": 9.3}, {"member": "q = −2", "note": "[GeF(OH)₅]²⁻ + HF ⇌ [GeF₂(OH)₄]²⁻ + H₂O.", "ωB97M-V": 10.9, "PBE0-D3(BJ)": 10.8, "r²SCAN-D4": 11.2, "LC-ωPBE-D3(BJ)": 11.2, "CCSD(T)": 10.4}], "agreement": {"margin": 0.5, "all methods": {"on_each_member's_sign": {"agree": 2, "disagree": 1}, "on_each_pair's_order": {"agree": 3, "disagree": 0}}, "PBE0-D3(BJ) against ωB97M-V": {"on_each_member's_sign": {"agree": 2, "disagree": 0, "too_close_to_tell": 1}, "on_each_pair's_order": {"agree": 3, "disagree": 0}, "mean_difference": -0.4, "mean_absolute_difference_as_percent_of_the_mean_size": 5.6, "mean_absolute_difference_in_changes_between_members_as_percent_of_their_mean_size": 8.9}, "r²SCAN-D4 against ωB97M-V": {"on_each_member's_sign": {"agree": 3, "disagree": 0}, "on_each_pair's_order": {"agree": 3, "disagree": 0}, "mean_difference": 0.533, "mean_absolute_difference_as_percent_of_the_mean_size": 7.5, "mean_absolute_difference_in_changes_between_members_as_percent_of_their_mean_size": 6.9}, "LC-ωPBE-D3(BJ) against ωB97M-V": {"on_each_member's_sign": {"agree": 2, "disagree": 0, "too_close_to_tell": 1}, "on_each_pair's_order": {"agree": 3, "disagree": 0}, "mean_difference": -0.1, "mean_absolute_difference_as_percent_of_the_mean_size": 7.0, "mean_absolute_difference_in_changes_between_members_as_percent_of_their_mean_size": 11.9}, "CCSD(T) against ωB97M-V": {"on_each_member's_sign": {"agree": 2, "disagree": 1}, "on_each_pair's_order": {"agree": 3, "disagree": 0}, "mean_difference": -1.33, "mean_absolute_difference_as_percent_of_the_mean_size": 18.7, "mean_absolute_difference_in_changes_between_members_as_percent_of_their_mean_size": 26.7}}}, {"quantity": "the product's shortest bond from the centre to that ligand, in Å", "methods_and_checks": ["B3LYP-D4 in C-PCM water, with no outer waters. Each species' form was chosen by ωB97M-V, allowing for outer waters, and so needn't be its lowest without them, or in another method."], "members": [{"member": "q = 0", "note": "In [GeF₂(OH)₂(H₂O)₂].", "B3LYP-D4": 1.814}, {"member": "q = −1", "note": "In [GeF₂(OH)₃]⁻.", "B3LYP-D4": 1.838}, {"member": "q = −2", "note": "In [GeF₂(OH)₄]²⁻.", "B3LYP-D4": 1.88}]}]}